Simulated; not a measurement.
{"formula": "MnS6F2", "space_group": "C2/m", "property": "band gap", "method": {"name": "HSE06, without phonons or spin–orbit coupling", "program": "dft", "known_error": "We have no test on such magnets, and in our tests on 44 magnetic insulators of 3d metals HSE06 missed the measured gap by 0.7 eV on average."}, "notes": ["Whether the gap is direct is judged in the zone of the magnetic cell, which is twice as large as the crystal's primitive cell and folds its bands.", "The remaining notes are on the crystal's structure and ground state.", "r²SCAN+rVV10 can choose the wrong magnetic order, or give one to a crystal that really has none."], "structure": {"cell": {"a": 8.962, "b": 10.478, "c": 3.545, "beta": 89.74}, "sites": [["Mn", "2a", 0, 0, 0], ["S", "4i", 0.2938, 0, 0.8662], ["S", "8j", 0.1039, 0.3435, 0.8789], ["F", "4h", 0, 0.1163, 0.5]], "relaxed_in": "r²SCAN+rVV10", "starting_structure": "a calculated one from the Alexandria database"}, "values": {"band_gap_eV": 2.48, "gap_type": "indirect", "least_direct_gap_eV": 2.68}, "ground_state": {"method": "r²SCAN+rVV10", "program": "dft", "energy_above_hull_meV_per_atom": 194, "band_gap_eV": 1.63, "magnetic_order": "antiferromagnetic"}, "run_times": {"this_property": ["HSE06 single point with band energies (18 atoms, 3×3×3 k-mesh, bands at 9 k-points, spin-polarised): 64 s on 16 vCPUs (AMD EPYC)."]}}